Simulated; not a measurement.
{"formula": "Zn2WO4", "space_group": "C2/c", "property": "spin–orbit splittings at the band edges", "method": {"name": "r²SCAN with spin–orbit coupling", "program": "dft", "known_error": "In our tests on 11 semiconductors with no atom heavier than tellurium, r²SCAN's split-off energies were typically 5% under the measured ones (in Carrier and Wei, arXiv:cond-mat/0403409), while its gaps are usually too narrow, and its spin splittings have had only one test against measurement (Sakano et al., arXiv:1205.3005)."}, "notes": ["The bands, and so the gap, were made self-consistent with spin–orbit coupling, with no atom moved.", "The crystal has an inversion, which with time reversal keeps every level twofold, so no band's spins are split.", "Coordinates of k are in the reciprocal axes of the conventional cell.", "The remaining notes are on the crystal's structure and ground state.", "In our tests on oxides, the gap in r²SCAN with a U missed measured ones by 0.5 eV on average, and was about as often too wide as too narrow."], "caution": "The crystal's structure or ground state is in some doubt; see the notes after the results.", "structure": {"cell": {"a": 7.931, "b": 10.894, "c": 4.792, "beta": 115.25}, "sites": [["Zn", "8f", 0.1431, 0.1196, 0.4663], ["W", "4e", 0, 0.6028, 0.25], ["O", "8f", 0.1516, 0.4501, 0.1587], ["O", "8f", 0.1516, 0.2948, 0.6767]], "relaxed_in": "r²SCAN+U (U = 3 eV on W)", "starting_structure": "a calculated one from the Open Quantum Materials Database"}, "values": {"r²SCAN_gap_without_the_coupling_eV": 1.44, "r²SCAN_gap_with_the_coupling_eV": 1.38, "valence_top_at": "near k = (0.44, 0, −0.31)", "conduction_bottom_at": "near k = (0.55, 0.01, −0.34)", "valence_spin_splitting_meV": 0, "valence_spin_splitting_coefficient_α_eV_Å": 0, "conduction_spin_splitting_meV": 0, "conduction_spin_splitting_coefficient_α_eV_Å": 0}, "ground_state": {"method": "r²SCAN+U", "program": "dft", "energy_above_hull_meV_per_atom": 133, "magnetic_order": "none"}, "notes_on_the_results": {"notes": ["Without the coupling, neither edge is a threefold level that lies clear of the other bands, so no split-off energy is given.", "The remaining notes are on the crystal's structure and ground state.", "The lowest calculated mixture of competing phases rests on the fitted energy of W, with which that metal's compounds are usually off by 0.1 eV for each of its atoms, and seldom by over 0.3. Alloys and other metal-rich compounds of W are left out in r²SCAN+U, and one of them might lower the mixture."]}, "run_times": {"this_property": ["r²SCAN single point, 2 runs (14 atoms): 18 s (60 k-points) and 27 s (200 k-points) on 4 vCPUs (Intel Xeon).", "r²SCAN single point with band energies (14 atoms, 60 k-points, bands at 120 k-points): 7 s on 16 vCPUs (AMD EPYC).", "r²SCAN single point with band energies, 2 runs (14 atoms, 60 k-points): 13 s (bands at 61 k-points) and 21 s (bands at 38 k-points) on 4 vCPUs (Intel Xeon).", "r²SCAN+SOC single point with band energies (14 atoms, 60 k-points, with a search for the band edges): 4.2 min on 16 vCPUs (Intel Xeon).", "Together these used 75 vCPU-minutes."]}}